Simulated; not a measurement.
{"formula": "AgIO4", "space_group": "I4_1/a", "property": "spin–orbit splittings at the band edges", "method": {"name": "r²SCAN with spin–orbit coupling", "program": "dft", "known_error": "In our tests on 11 semiconductors with no atom heavier than tellurium, r²SCAN's split-off energies were typically 5% under the measured ones (in Carrier and Wei, arXiv:cond-mat/0403409), while its gaps are usually too narrow, and its spin splittings have had only one test against measurement (Sakano et al., arXiv:1205.3005)."}, "notes": ["The bands, and so the gap, were made self-consistent with spin–orbit coupling, with no atom moved.", "The crystal has an inversion, which with time reversal keeps every level twofold, so no band's spins are split.", "Coordinates of k are in the reciprocal axes of the conventional cell.", "The remaining notes are on the crystal's structure and ground state.", "A real form can lie above another if it is made at high pressure or temperature. DFT can also misrank two forms, as r²SCAN puts rutile above anatase, and hcp Co above bcc.", "r²SCAN puts Cu's and Ag's filled d levels too high, so such a compound's gap is typically 0.8 to 1.5 eV too narrow, and can close."], "caution": "The crystal's structure or ground state is in some doubt; see the notes after the results.", "structure": {"origin_choice": 2, "cell": {"a": 5.359, "c": 11.878}, "sites": [["Ag", "4a", 0, 0.25, 0.125], ["I", "4b", 0, 0.25, 0.625], ["O", "16f", 0.1499, 0.0125, 0.7071]], "relaxed_in": "r²SCAN", "starting_structure": "a calculated one from the Materials Project"}, "values": {"r²SCAN_gap_without_the_coupling_eV": 0.45, "r²SCAN_gap_with_the_coupling_eV": 0.41, "valence_top_at": "near k = (0.42, 0.08, 0)", "conduction_bottom_at": "Γ", "valence_spin_splitting_meV": 0, "valence_spin_splitting_coefficient_α_eV_Å": 0, "conduction_spin_splitting_meV": 0, "conduction_spin_splitting_coefficient_α_eV_Å": 0}, "measured": ["Measured: band gap 1.69 eV (direct).", "Measured: optical gap 1.69 eV (powder, direct, UV-vis diffuse reflectance)."], "ground_state": {"method": "r²SCAN", "program": "dft", "energy_above_hull_meV_per_atom": 147, "magnetic_order": "none"}, "notes_on_the_results": {"notes": ["Without the coupling, neither edge is a threefold level that lies clear of the other bands, so no split-off energy is given.", "The remaining notes are on the crystal's structure and ground state.", "Another structure of this formula, one built by analogy with a form of CuIO₄, in space group Pnma, lies 28 meV per atom below the crystal."]}, "run_times": {"this_property": ["r²SCAN+SOC single point with band energies (12 atoms, 75 k-points, with a search for the band edges over many further k-points): 13 s on 16 vCPUs (AMD EPYC)."]}}